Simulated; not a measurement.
{"formula": "Mg2CdSe3", "space_group": "Cc", "property": "self-trapping of a carrier as a small polaron", "of": {"carrier": "hole"}, "method": {"name": "r²SCAN+rVV10 supercell at one k-point, searched from several distortions in PBEsol, with the carrier's self-interaction avoided by taking its energy from an orbital of the distorted, neutral cell and its forces from a run with a twentieth of it, and corrected for the cell's size", "program": "VASP 6.6.1, with our DFT code for the permittivities, and pydefect 0.10.1 for the correction", "known_error": "In 34 cases in oxides and halides, of which only three were free holes, it agreed with measurement on whether a carrier traps itself."}, "notes": ["A starting distortion around a single atom was calculated for Se, and for no other element.", "Only a few of the crystal's bonds and sites were distorted, so a trap elsewhere isn't ruled out.", "The remaining notes are on the crystal's structure and ground state.", "The gap in r²SCAN+rVV10 is typically 20 to 30% too narrow, by our tests."], "caution": "Some of these results are doubtful; see the notes after them.", "structure": {"cell": {"a": 7.327, "b": 12.691, "c": 7.33, "beta": 109.48}, "sites": [["Mg", "4a", 0, 0.0828, 0], ["Mg", "4a", 0.0017, 0.2488, 0.5], ["Cd", "4a", 0.0019, 0.415, 0.001], ["Se", "4a", 0.3707, 0.0874, 0.1184], ["Se", "4a", 0.373, 0.2552, 0.6287], ["Se", "4a", 0.385, 0.4168, 0.129]], "relaxed_in": "r²SCAN+rVV10", "starting_structure": "a calculated one from the Alexandria database"}, "values": {"trapping_energy_eV": 0.0}, "ground_state": {"method": "r²SCAN+rVV10", "program": "our DFT code", "energy_above_hull_meV_per_atom": 17, "magnetic_order": "none"}, "notes_on_the_results": {"notes": ["The supercell has 48 atoms, and its images lie 11.2 Å apart. In that cell, at one mean-value k-point, away from Γ, VASP relaxed five starting distortions with PBEsol, and then with r²SCAN+rVV10 the two lowest that stayed localised and the likeliest that didn't. In r²SCAN+rVV10, at that k-point, the undistorted cell's highest filled orbital is 87% on Se and 10% on Cd, counting only what lies within spheres about the atoms.", "No self-trapped hole was found. Held on a single Se (one with 2 Cd and 2 Mg neighbours), it costs 0.01 eV more than a free hole at the valence-band top, and is on the verge of spreading out. So the trapping energy is given as 0, though that cost is within this method's error. A large polaron, wider than the cell, isn't ruled out."]}, "run_times": {"this_property": ["Our DFT code, r²SCAN single point, 2 runs (12 atoms): 19 s (36 k-points) and 56 s (5×5×5 k-mesh) on 4 vCPUs (Intel Xeon).", "Our DFT code, r²SCAN single point with band energies, 2 runs (12 atoms, 36 k-points): 28 s (bands at 13 k-points) and 73 s (bands at 78 k-points) on 4 vCPUs (Intel Xeon).", "Our DFT code, r²SCAN DFPT Γ-point phonons, permittivity and Born charges with their ground state (12 atoms, 60 k-points, further k-points of its own for the field's response): 1.8 min on 16 vCPUs (AMD EPYC).", "pydefect, finite-size charge corrections, 6 runs: 2 to 3 s each on 4 vCPUs (AMD EPYC), summing to 16 s."]}}